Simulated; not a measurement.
{"formula": "KRhHfS3", "space_group": "P2_1/m", "property": "optical response and colour of a metal", "method": {"name": "r²SCAN", "program": "dft", "known_error": "In our tests on 21 metals, its reflectance near 633 nm missed the measured one by 4 percentage points in the median, but by 19 to 28 in copper, TiN and AuAl₂, and in an earlier test by 38 in VN."}, "notes": ["The spectrum is that of independent particles, without local fields or spin–orbit coupling. The free electrons' damping isn't calculated, but taken as 0.1 eV. The transitions between bands are smeared by 0.1 eV, and their lifetimes, which would smooth peaks and dips, are left out.", "A reflectance is a flat surface's at normal incidence, and the colour is that of its mirror reflection in daylight. They and ε are means over polarisations. The film is free-standing and has that mean ε, and the sunlight is AM1.5G. The sphere is far smaller than the wavelength, and a value for a range is a mean over photon energy. The dip is the lowest clear local minimum from 390 to 750 nm, and its place is only rough.", "The lowest plasmon is taken as the first energy at which ε₁ rises through zero with an ε₂ under 2, or under 5 if that zero is sharp. The strongest peak of energy loss can lie far higher."], "caution": "Some of these results are doubtful; see the notes after them.", "structure": {"cell": {"a": 8.465, "b": 3.672, "c": 9.197, "beta": 109.97}, "sites": [["K", "2e", 0.2149, 0.25, 0.2454], ["Rh", "2e", 0.0958, 0.25, 0.5921], ["Hf", "2e", 0.6807, 0.25, 0.1628], ["S", "2e", 0.122, 0.25, 0.8615], ["S", "2e", 0.5415, 0.25, 0.8584], ["S", "2e", 0.7599, 0.25, 0.4507]], "relaxed_in": "r²SCAN", "starting_structure": "a calculated one from the Alexandria database"}, "values": {"unscreened_plasma_energy_of_free_electrons_eV": 1.9, "least_unscreened_plasma_energy_over_polarisations_eV": 0.24, "polarisation_of_plasmon_and_onset": "in the direction in which the crystal conducts best", "lowest_plasmon_eV": 1.76, "interband_onset_eV": 0.44, "width_of_clear_window_above_plasmon_eV": 0.0, "reflectance_percent": {"450 nm": 27, "550 nm": 21, "633 nm": 19, "650 nm": 19}, "permittivity_at_633_nm": {"ε1": 4.8, "ε2": 2.7}, "dip_in_reflectance": {"wavelength_nm": 680, "reflectance_percent": 18}, "interband_ε2": {"0.5 eV": 2.3, "0.75 eV": 12, "1 eV": 6.5, "1.25 eV": 8.4, "1.5 eV": 6.6, "2 eV": 2.6, "3 eV": 7.0, "5 eV": 3.9}, "colour_CIELAB": {"L*": 53, "a*": 1, "b*": -10, "C*": 10}, "sunlight_absorbed_by_an_opaque_piece_percent": 70, "daylight_through_a_10_nm_film_percent": 71, "width_of_hyperbolic_range_eV": 0.2, "absorption_of_a_small_sphere_in_water_um2_per_um3": {"400 to 700 nm": 7.5, "700 to 1350 nm": 9.0}, "mean_interband_ε2_from_800_to_2500_nm": 7.9}, "ground_state": {"method": "r²SCAN", "program": "dft", "energy_above_hull_meV_per_atom": 54, "magnetic_order": "none"}, "notes_on_the_results": {"notes": ["The free electrons' plasma energy is 1.90 eV (3.2 along b, 0.6 at 45° from c and 0.2 at 25° from a). The plasmon is given for light polarised in the direction in which the crystal conducts best. That polarisation's ε₁ first rises through zero at 1.11 eV, but with an ε₂ of 9.7 that is too damped to count as a plasmon. The lowest zero that is sharp, or has little loss, is the plasmon at 1.76 eV.", "Up to 8 eV, the mean ε₂ of the transitions between bands has local peaks of 12 at 0.8 eV, 7.1 at 3.4 eV, 5.8 at 4.5 eV and 6.0 at 7.2 eV. For light polarised in the direction in which the crystal conducts best, the ε₂ of the transitions between bands first reaches 1 at 0.44 eV. It is over 1 at the plasmon, so no clear window, in which it would stay under 1, opens there.", "At 633 nm, by axis, ε is 3.3 + 1.9i along b, 4.6 + 5.7i at 33° from c and 6.6 + 0.71i at 13° from a. Depending on the polarisation, the reflectance runs from 12 to 26%, a contrast of 14 points.", "Between 0.5 and 5 eV, a small sphere of it in water absorbs with its most prominent peak at 1.67 eV, where its cross-section for each volume is 20 μm² per μm³ and ε is −2.0 + 3.3i for the polarisation that absorbs most. By 5 eV that cross-section has risen further, to 39. The sphere's plasmon needs ε₁ near −3.5 and a small ε₂.", "From 0.3 eV, the lowest energy that is looked at, to 0.50 eV the crystal is hyperbolic: ε₁ is negative for one polarisation and positive for another, and in both larger in size than ε₂. The loss matters least at 0.36 eV, where ε is −56 + 21i along b and 6.0 + 0.52i at 30° from a. Its upper end is set by the negative ε₁, and just beyond it ε is −12 + 13i along b.", "Its free electrons move almost only along one direction. Such a metal often opens a gap by a Peierls distortion, which needs a larger cell or less symmetry than the relaxation allows."]}, "run_times": {"this_property": ["r²SCAN single point with independent-particle optics (12 atoms, 240 k-points, 120-point k-mesh for the optics, 168 bands, k·p interpolation between the k-points): 37 s on 16 vCPUs (Intel Xeon)."]}}